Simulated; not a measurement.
{"formula": "Mn2Fe(CN)6", "space_group": "P-31m", "property": "effective masses", "method": {"name": "r²SCAN without spin–orbit coupling or phonons, as the bare bands' conductivity masses, averaged over each edge's carriers at 300 K", "program": "The DFT code and BoltzTraP2 26.3.1", "known_error": "We have no test on magnets or on bands as narrow as its electrons' and holes', whose masses depend strongly on the functional, and whose real carriers often hop as small polarons."}, "notes": ["A carrier's mass is the harmonic mean over directions.", "The distance to the next band is the least at one k-point, among the states within 0.1 eV of the edge.", "The moments are held in their order, which a real crystal may have lost at 300 K. Another order, even of nearly the same energy, can halve or double a heavy mass.", "The remaining notes are on the crystal's structure and ground state.", "r²SCAN can choose the wrong magnetic order, or give one to a crystal that really has none."], "caution": "The crystal's structure or ground state is in some doubt; see the notes after the results.", "structure": {"cell": {"a": 5.982, "c": 6.433}, "sites": [["Mn", "2c", "1/3", "2/3", 0], ["Fe", "1b", 0, 0, 0.5], ["C", "6k", 0.2445, 0, 0.3215], ["N", "6k", 0.3826, 0, 0.1916]], "relaxed_in": "r²SCAN", "starting_structure": "a calculated one from the Open Quantum Materials Database"}, "values": {"electron_mass_mₑ": 3.9, "electron_masses_by_direction_mₑ": {"in the ab plane": 3.3, "along c": 6.3}, "electron_density_of_states_mass_mₑ": 7.2, "effective_density_of_conduction_states_at_300_K_per_cm3": 4.8e+20, "distance_to_the_next_conduction_band_of_its_spin_eV": 0.0, "hole_mass_mₑ": 3.1, "hole_masses_by_direction_mₑ": {"in the ab plane": 4.7, "along c": 1.9}, "hole_density_of_states_mass_mₑ": 8.1, "effective_density_of_valence_states_at_300_K_per_cm3": 5.8e+20, "distance_to_the_next_valence_band_of_its_spin_eV": 0.0}, "ground_state": {"method": "r²SCAN", "program": "dft", "energy_above_hull_meV_per_atom": 191, "magnetic_order": "antiferromagnetic"}, "notes_on_the_results": {"notes": ["Two bands of one spin meet at the valence top.", "The magnetic cell is twice as large as the crystal's primitive cell. That folds the bands, so the next band can be the same one, brought from another wavevector.", "The remaining notes are on the crystal's structure and ground state.", "Without a U, the gap in r²SCAN of a compound with moments on an open d shell can be several times too narrow."]}, "run_times": {"this_property": ["r²SCAN single point with band energies, 6 runs (30 atoms, 147 k-points, spin-polarised): from 18 s (bands at 44 k-points) to 2.7 min (bands at 320 k-points) on 16 vCPUs, summing to 6.5 min.", "BoltzTraP2, band interpolation and Boltzmann transport (30 atoms, 24 bands, 423 irreducible k-points): 54 s on 4 vCPUs (AMD EPYC).", "Together these used 1.8 vCPU-hours."]}}